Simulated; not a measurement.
{"formula": "ReCl3", "space_group": "R-3m", "property": "spin–orbit splittings at the band edges", "method": {"name": "r²SCAN with spin–orbit coupling", "program": "dft", "known_error": "In our tests on 11 semiconductors with no atom heavier than tellurium, r²SCAN's split-off energies were typically 5% under the measured ones (in Carrier and Wei, arXiv:cond-mat/0403409), while its gaps are usually too narrow, and its spin splittings have had only one test against measurement (Sakano et al., arXiv:1205.3005)."}, "notes": ["The bands, and so the gap, were made self-consistent with spin–orbit coupling, with no atom moved.", "The crystal has an inversion, which with time reversal keeps every level twofold, so no band's spins are split.", "Coordinates of k are in the reciprocal axes of the conventional cell."], "caution": "The crystal's structure or ground state is in some doubt; see the notes after the results.", "values": {"r²SCAN_gap_without_the_coupling_eV": 1.01, "r²SCAN_gap_with_the_coupling_eV": 0.97, "valence_top_at": "near k = (0, 0, 1)", "conduction_bottom_at": "zone-boundary point k = (0, 0, 1.5)", "valence_spin_splitting_meV": 0, "valence_spin_splitting_coefficient_α_eV_Å": 0, "conduction_spin_splitting_meV": 0, "conduction_spin_splitting_coefficient_α_eV_Å": 0}, "structure": {"cell": {"a": 10.215, "c": 20.3}, "sites": [["Re", "18h", 0.0787, 0.9213, 0.2742], ["Cl", "18h", 0.1059, 0.8941, 0.1657], ["Cl", "18h", 0.1059, 0.8941, 0.3887], ["Cl", "18h", 0.1569, 0.8431, 0.7235]], "relaxed_in": "r²SCAN+rVV10", "starting_structure": "a measured one from the Crystallography Open Database"}, "ground_state": {"method": "r²SCAN+rVV10", "program": "dft", "energy_above_hull_meV_per_atom": 0, "magnetic_order": "none"}, "notes_on_the_results": {"notes": ["Without the coupling, neither edge is a threefold level that lies clear of the other bands, so no split-off energy is given.", "The remaining notes are on the crystal's structure and ground state.", "At its size, the gap in r²SCAN+rVV10 is typically 20 to 40% too narrow, by our tests, and can be under half the real one."]}, "run_times": {"this_property": ["r²SCAN single point, 2 runs (24 atoms): 13 s (3×3×3 k-mesh) and 18 s (80 k-points) on 4 vCPUs.", "r²SCAN single point with band energies, 3 runs (24 atoms, 3×3×3 k-mesh): from 11 s (bands at 15 k-points) to 40 s (bands at 26 k-points) on 4 vCPUs, summing to 86 s.", "r²SCAN+SOC single point with band energies (24 atoms, 3×3×3 k-mesh, with a search for the band edges over many further k-points): 21 s on 16 vCPUs (AMD EPYC).", "Together these used 13 vCPU-minutes."]}}